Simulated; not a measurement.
{"formula": "NaBaAgSnSe4", "space_group": "I-4", "property": "refractive index and optical absorption", "method": {"name": "r²SCAN+rVV10 by independent particles, moved to HSE06's gap, without excitons, local fields, phonons or spin–orbit coupling", "program": "dft", "known_error": "In our tests on 54 crystals with direct gaps over 1.2 eV, it missed the refractive index measured below the gap by 3% on average, while Abbe numbers were about a quarter too high, and absorption near the edge was often only half the measured."}, "notes": ["The onsets share the error of HSE06's gap. In our tests on 80 compounds of Cu or Ag, HSE06 missed the measured gap by 0.35 eV on average, and was usually too narrow.", "Coordinates of k are in the reciprocal axes of the conventional cell.", "The remaining notes are on the crystal's structure and ground state.", "r²SCAN+rVV10 puts Cu's and Ag's filled d levels too high, so such a compound's gap is typically 0.6 to 1.1 eV too narrow, and can close."], "values": {"refractive_index_at_long_wavelengths": 2.45, "electronic_permittivity": 5.98, "refractive_index_at_589_nm": 2.72, "refractive_index_at_589_nm_by_polarisation": {"across c": 2.77, "along c": 2.6}, "birefringence_at_long_wavelengths": 0.137, "birefringence_at_589_nm": 0.169, "abbe_number": null, "onset_of_direct_absorption_at_1_per_μm_eV": 2.3, "onset_above_band_gap_eV": 0.63, "onset_of_direct_absorption_at_10_per_μm_eV": 2.69, "direct_absorption_at_589_nm_per_μm": 0, "efficiency_of_an_ideal_solar_cell_0.5_μm_thick_by_direct_absorption_percent": 11.3}, "structure": {"cell": {"a": 7.429, "c": 8.273}, "sites": [["Na", "2a", 0, 0, 0], ["Ag", "2b", 0, 0, 0.5], ["Ba", "2c", 0, 0.5, 0.25], ["Sn", "2d", 0, 0.5, 0.75], ["Se", "8g", 0.1917, 0.2919, 0.5791]], "relaxed_in": "r²SCAN+rVV10", "starting_structure": "a calculated one from the Open Quantum Materials Database"}, "ground_state": {"method": "r²SCAN+rVV10", "program": "dft", "energy_above_hull_meV_per_atom": 8, "magnetic_order": "none"}, "notes_on_the_results": {"notes": ["Every transition is moved up by 0.59 eV, which makes the least direct gap 2.13 eV, as in HSE06. The band gap in HSE06 is 1.67 eV, and without phonons nothing is absorbed between the two.", "The transition across r²SCAN+rVV10's least direct gap, at the zone-boundary point k = (0, 0, 1), is forbidden or nearly so: its Kane energy 2|p|²/m is under 0.01 eV. The first transition at that point whose mean Kane energy is 1 eV or more lies 1.84 eV higher.", "Some polarisation reaches 1 per μm at 2.22 eV, and at 2.46 eV all of them do, a spread of 0.24 eV. By axis, it is first reached at 2.46 eV across c and 2.22 eV along c.", "Up to 9 eV, the mean ε₂, smoothed by 0.1 eV, has peaks of 4.7 at 2.8 eV, 6.3 at 3.8 eV and 8.8 at 5.6 eV.", "The mean index rises by 0.4035 from 656 to 486 nm, for an Abbe number of 4.3, which doesn't count, since the crystal absorbs at or near those wavelengths.", "Sunlight (AM1.5G) offers 23.3 mA/cm² above the band gap of 1.67 eV, of which a film 500 nm thick on a mirror, with no reflection at its front, absorbs 9.1 by direct transitions. With only the radiative loss of a perfect absorber with that gap, a film's efficiency would be 11.3%. With so indirect a gap a real film also absorbs with a phonon's help, as silicon does, and could be far more efficient."]}, "run_times": {"this_property": ["HSE06 single point with band energies (8 atoms, 4×4×4 k-mesh, bands at 1 k-point): 11 s on 16 vCPUs (AMD EPYC).", "r²SCAN+rVV10 single point with independent-particle optics (8 atoms, 72 k-points, 36-point k-mesh for the optics, 104 bands, k·p interpolation between the k-points): 48 s on 4 vCPUs (Intel Xeon).", "r²SCAN+rVV10 single point with independent-particle optics (8 atoms, 72 k-points, 1 k-point for the optics, 21 empty bands): 57 s on 4 vCPUs (Intel Xeon).", "Together these used 9.9 vCPU-minutes."]}}